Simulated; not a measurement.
{"formula": "Ca2Ge", "space_group": "Fm-3m", "property": "point defect", "of": {"defect": "Ge vacancy"}, "method": {"name": "r²SCAN supercell at one k-point, searched from several starting structures in PBEsol, corrected for its size, and set against HSE06's band edges", "program": "VASP 6.6.1, with our DFT code for the band edges and the permittivity, and pydefect 0.10.1 for the correction", "known_error": "Seven anion vacancies' levels were 0.6 eV from measured ones on average; formation energies were 0.5 eV off for Schottky and Frenkel pairs, nearly all in halides, and a like calculation of neutral oxygen vacancies was 0.8 eV off."}, "notes": ["Charges from +4 to +2 were calculated, in a supercell of 48 atoms whose images lie 12.4 Å apart. There, at one mean-value k-point, away from Γ, VASP relaxed five defect structures with PBEsol, and then, with r²SCAN, the best at each charge that the defect held. A relaxation stops, often at its first step in the second functional, once it is predicted to gain under 4 meV more in the first or 8 meV in the second, and that gain is counted. One that runs out of steps may have up to 50 meV left. The size correction (after Kumagai and Oba) uses a static permittivity of 15.9."], "caution": "Some of these results are doubtful; see the notes after them.", "values": {"host_band_gap_eV": 1.03, "stable_charges": [2, 1, 0], "further_charges_may_be_stable": true, "transition_levels": [{"charges": "+2/+1", "above_valence_band_eV": 0.93, "below_conduction_band_eV": 0.1, "kind": "shallow donor"}, {"charges": "+1/0", "above_valence_band_eV": 1.01, "below_conduction_band_eV": 0.02, "kind": "shallow donor"}], "formation_energy_with_fermi_level_at_valence_band_top_eV": {"+4": 0.27, "+3": -0.57, "+2": -0.7, "+1": 0.23, "0": 1.24}, "formation_energy_with_fermi_level_in_mid_gap_eV": 0.33, "growth_for_these_energies": {"favours_the_defect": "most", "chemical_potentials_from_elements_at_0_K_eV": {"Ge": -2.17}, "in_equilibrium_with": ["elemental Ca"]}, "opposite_growth": {"chemical_potentials_from_elements_at_0_K_eV": {"Ge": -0.85}, "in_equilibrium_with": ["solid CaGe from the Materials Project"], "adds_to_formation_energy_eV": 1.32}}, "structure": {"cell": {"a": 7.172}, "sites": [["Ca", "8c", 0.25, 0.25, 0.25], ["Ge", "4a", 0, 0, 0]], "relaxed_in": "r²SCAN", "starting_structure": "a calculated one from the Materials Project"}, "ground_state": {"method": "r²SCAN", "program": "our DFT code", "energy_above_hull_meV_per_atom": 0, "magnetic_order": "none"}, "notes_on_the_results": {"notes": ["Aligned by the mean electrostatic potential, HSE06's valence-band top lies 0.20 eV below r²SCAN's, and its conduction-band bottom 0.02 eV above r²SCAN's, whose gap is 0.81 eV with the supercell's settings. Unless it is said below, a deep level stays put while those edges move, so its depth changes by that edge's shift.", "The level (+2/+1) is shallow: no supercell had that charge, and a hydrogen-like model with a calculated band mass of 0.45 free-electron masses binds it by roughly 0.098 eV. The level (+1/0) is shallow: no supercell had that charge, and a hydrogen-like model with a calculated band mass of 0.45 free-electron masses binds it by roughly 0.024 eV.", "At a charge of +2, its 8 nearest Ca (at first 3.11 Å away) move about 0.15 Å outwards.", "No run was made at a charge of +1 and 0, so a deeper state there isn't ruled out. No run was made at a negative charge, since the search stops where PBEsol shows no level of the defect's own for more electrons, so such a state isn't ruled out.", "With the Fermi level less than 0.35 eV above the valence-band top its energy is below zero, so it would form until it had pushed the Fermi level back.", "At a charge of +4, where it isn't stable, the last carriers may be the band's own, which only so small a cell holds near the defect.", "The remaining notes are on the crystal's structure and ground state.", "At its size, the gap in r²SCAN is typically 20 to 40% too narrow, by our tests, and can be under half the real one."]}, "run_times": {"this_property": ["Our DFT code, r²SCAN single point (3 atoms, 5×5×5 k-mesh): 4 s on 4 vCPUs (Intel Xeon).", "Our DFT code, HSE06 single point with band energies (3 atoms, 6×6×6 k-mesh, bands at 2 k-points): 12 s on 16 vCPUs (Intel Xeon).", "Our DFT code, r²SCAN single point with band energies (3 atoms, 6×6×6 k-mesh, bands at 4 k-points): 5 s on 4 vCPUs (Intel Xeon).", "Our DFT code, r²SCAN DFPT Γ-point phonons, permittivity and Born charges with their ground state (3 atoms, 6×6×6 k-mesh, further k-points of its own for the field's response): 25 s on 4 vCPUs (Intel Xeon).", "pydefect, finite-size charge corrections, 8 runs: 1 to 2 s each on 4 vCPUs, summing to 14 s.", "Its runs, timed or not, include those on the perfect crystal, and any on an element, but not those behind its hull of competing phases."]}}